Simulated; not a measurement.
{"formula": "CrFe4Co", "space_group": "P4/mmm", "property": "relaxed structure and formation energy", "method": {"name": "r²SCAN", "program": "dft", "known_error": "On magnetic metals in our tests, it missed measured formation enthalpies by 0.08 eV per atom and volumes by 2% on average. Its competing phases and elements may have used any of our builds. Put on one zero, their energies agreed within 0.13 meV per atom in nine of ten, but about one magnetic run in fifty ended in another state."}, "notes": ["A learned potential took the relaxation's first steps, and DFT finished it. No distortion of lower symmetry was looked for, except any that an order of spins or orbitals brings, so the crystal may be unstable against one.", "The hull is built from a list of measured and predicted phases of these elements, in the same method. Most of those were relaxed by a learned potential and then loosely by DFT, which in a few left the potential's cell as it was.", "In our tests the cohesive energies of 22 transition metals missed by 0.4 eV per atom on average, and a compound carries its elements' errors in proportion.", "The states at the Fermi level are averaged over about 0.1 eV.", "A label such as Fe1 counts that element's sites, in the structure's order.", "Our list of phases has no other structure of this formula, so none was compared.", "r²SCAN puts the magnetic metals Cr, Fe and Co too low in energy beside many of their compounds, so one that has been made can seem unstable, most of all where that element is among its competing phases. In our tests, the formation energies of CoSb, Co₂P, Zr₂Co, HfCo₂, FeGe, FeSi and Cr₃Si lay about 0.1 to 0.2 eV per atom above measured ones, but those of Pt's alloys with Cr or Fe (CrPt₃, FePt, FePt₃ and Fe₃Pt) lay about as far below.", "r²SCAN can give a metal moments that are too large, or that the real one lacks, and can choose the wrong order."], "values": {"formation_energy_eV_per_atom": 0.024, "energy_above_hull_meV_per_atom": 114, "cohesive_energy_eV_per_atom": 4.46, "band_gap_eV": 0.0, "states_at_fermi_level_per_eV_per_atom": 0.67, "unenhanced_sommerfeld_coefficient_mJ_per_K2_per_mol_of_atoms": 1.59, "density_g_per_cm3": 7.93, "volume_Å3_per_atom": 11.66, "magnetic_order": "ferrimagnetic", "kind_of_order_is_decided_in_this_method": true, "net_moment_μB_per_formula_unit": 11.47, "dimensions_of_bonding": 3, "is_polar": false, "nearest_neighbours_Å": {"Fe–Co": 2.45, "Cr–Fe": 2.48}, "neighbours": {"Cr": "10 Fe (8 at 2.48 and 2 at 2.92 Å) and 4 Cr at 2.84 Å", "Fe1": "4 Co at 2.45 Å, 9 Fe (4 at 2.49, 1 at 2.81 and 4 at 2.84 Å) and 1 Cr at 2.92 Å", "Fe2": "4 Cr at 2.48 Å, 9 Fe (4 at 2.49, 4 at 2.84 and 1 at 2.91 Å) and 1 Co at 2.87 Å", "Co": "10 Fe (8 at 2.45 and 2 at 2.87 Å) and 4 Co at 2.84 Å"}, "lowest_mixture_of_other_formulas": [{"formula": "Fe4Co", "space_group": "I4/mmm", "share_of_atoms": 0.833, "formation_energy_eV_per_atom": -0.109, "structure_is_from": "Alexandria"}, {"formula": "Cr", "share_of_atoms": 0.167}], "energy_above_that_mixture_meV_per_atom": 114}, "structure": {"cell": {"a": 2.843, "c": 8.655}, "sites": [["Cr", "1a", 0, 0, 0], ["Fe", "2g", 0, 0, 0.3378], ["Fe", "2h", 0.5, 0.5, 0.1679], ["Co", "1d", 0.5, 0.5, 0.5]], "relaxed_in": "r²SCAN", "before_relaxation": {"source": "a calculated one from the Alexandria database", "space_group": "P4/mmm", "cell": {"a": 2.827, "c": 8.608}, "sites": [["Cr", "1a", 0, 0, 0], ["Fe", "2g", 0, 0, 0.3339], ["Fe", "2h", 0.5, 0.5, 0.1659], ["Co", "1d", 0.5, 0.5, 0.5]]}}, "notes_on_the_results": {"notes": ["The formation energy is relative to antiferromagnetic bcc Cr, ferromagnetic bcc Fe and ferromagnetic fcc Co (lower in r²SCAN than its usual form)."]}, "run_times": {"relaxation_and_ground_state": ["The learned potential PET-OMat, first guess at the structure, which DFT may not use (6 atoms): 6 s on 4 vCPUs (Intel Xeon).", "r²SCAN single point, 9 runs (6 atoms, spin-polarised): from 16 s (128 k-points) to 6.5 min (800 k-points, light settings) on 4 vCPUs, summing to 28 min.", "r²SCAN relaxation, 3 runs (spin-polarised): from 11 s (6 atoms, 588 k-points, 6 steps) to 18 s (12 atoms, 294 k-points, 6 steps) on 16 vCPUs (AMD EPYC), summing to 45 s.", "r²SCAN single point, 38 runs: from 7 s (6 atoms, 588 k-points, light settings) to 51 s (12 atoms, 400 k-points, spin-polarised, light settings) on 4 vCPUs, summing to 14 min.", "r²SCAN single point, 4 runs (12 atoms, 400 k-points, spin-polarised, light settings): 13 to 33 s each on 16 vCPUs (AMD EPYC), summing to 74 s.", "r²SCAN single point with band energies (6 atoms, 1,152 k-points, bands at 288 k-points, spin-polarised): 16 s on 16 vCPUs (AMD EPYC).", "Together these used 3.4 vCPU-hours."]}}